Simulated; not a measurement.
{"formula": "Li2CaPuS4", "space_group": "I-4m2", "property": "magnetic ground state among collinear orders", "method": {"name": "r²SCAN", "program": "dft", "known_error": "On compounds of Ce, Yb and the actinides in our tests, it told rightly whether a magnet has a net moment or is an antiferromagnet in 29 of 41, and gave moments to 30 of 43 that have no magnetic order."}, "notes": ["The moments are spins alone, and a site's is that within a sphere whose radius is about 0.4 of its atom's shortest bond.", "A label such as S2 counts that element's sites, in the structure's order.", "The values with spin–orbit coupling rest on a further run, with no atom moved and the spins started along c. All the others leave it out. A small change in an actinide's spin doesn't show that the coupling matters little.", "A partly filled 5f shell has several states in r²SCAN, and a calculation can end in one that is up to 0.1 eV per atom above the lowest, with another gap and another ranking of the magnetic orders.", "The moments on plutonium are the spins alone, without the orbital moment, which opposes the spin and is usually as large or larger. The real moments on plutonium, and their order, may be quite different, or they may vanish. With five 5f electrons plutonium's real moment is about 1 μB at most, and with six it is zero, so a larger spin here doesn't mean a larger real moment.", "r²SCAN puts the filled 5f levels of plutonium too high and the empty ones too low, so the real gap may be much wider than r²SCAN's.", "With spin–orbit coupling a gap in r²SCAN is usually too narrow, so it needn't be nearer the real one than the gap without."], "caution": "Some of these results are doubtful; see the notes after them.", "structure": {"cell": {"a": 5.475, "c": 11.168}, "sites": [["Li", "2a", 0, 0, 0], ["Li", "2c", 0, 0.5, 0.25], ["Ca", "2b", 0, 0, 0.5], ["Pu", "2d", 0, 0.5, 0.75], ["S", "4e", 0, 0, 0.2478], ["S", "4f", 0, 0.5, 0.5148]], "relaxed_in": "r²SCAN", "starting_structure": "a calculated one from the Alexandria database"}, "values": {"magnetic_order": "antiferromagnetic", "kind_of_order_is_decided_in_this_method": false, "net_moment_μB_per_formula_unit": 0.0, "site_moments_μB": {"Pu": [4.03, -4.03], "S2": [0.08, -0.08]}, "with_spin_orbit": {"sizes_of_spin_moments_μB": {"Pu": 3.81}}, "without_it_on_the_same_k_points": {"sizes_of_spin_moments_μB": {"Pu": 4.03}}, "list_of_orders_from_another_structure_or_filling": [{"order": "the ground state's order (spins opposed in all of the Pu–Pu pairs at 5.47 Å and half at 6.80 Å)", "energy_meV_per_magnetic_atom": -223}, {"order": "spins opposed in half of the Pu–Pu pairs at 5.47 Å and half at 6.80 Å", "energy_meV_per_magnetic_atom": -103}, {"order": "parallel spins", "energy_meV_per_magnetic_atom": 0}, {"order": "spins opposed in none of the Pu–Pu pairs at 5.47 Å and all at 6.80 Å", "energy_meV_per_magnetic_atom": 2.9}]}, "ground_state": {"method": "r²SCAN", "program": "dft", "energy_above_hull_meV_per_atom": 30}, "notes_on_the_results": {"notes": ["By their coarse meshes of k-points, the list's energies can be several meV off.", "The runs in the list of orders had another structure, spin state or filling of the orbitals than the ground state, so their energies don't measure the coupling of its spins.", "Spins are opposed in all of the Pu–Pu pairs at 5.48 Å and in half at 6.79 Å. The spins form alternating (110) layers, 3.9 Å apart. The pairs that S bridges at over 140° are Pu–S–Pu at 5.48 Å (179°), all opposed.", "This is the lowest state found from four collinear starts. The list's distances and energies, per Pu, are from rougher runs with fewer k-points, on the structure relaxed from parallel spins. With the two compared states relaxed and with the full k-points, this state lies 226 meV per Pu below parallel spins.", "In its magnetic order, a distortion strains the crystal by up to 0.4%, which is averaged out in the structure that is given.", "Its orders lie further apart than couplings of spins could put them, mostly by their fillings of the 5f orbitals, so the order is in doubt."]}}